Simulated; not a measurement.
{"formula": "TlZnPO4", "space_group": "P2_1", "property": "effective masses", "method": {"name": "r²SCAN without spin–orbit coupling or phonons, as the bare bands' conductivity masses, averaged over each edge's carriers at 300 K", "program": "The DFT code and BoltzTraP2 26.3.1"}, "notes": ["A carrier's mass is the harmonic mean over directions.", "The distance to the next band is the least at one k-point, among the states within 0.1 eV of the edge.", "Spin–orbit coupling on its heavy atoms can change the masses markedly.", "Coordinates of k are in the reciprocal axes of the conventional cell.", "The remaining notes are on the crystal's structure and ground state.", "The gap in r²SCAN is typically 20 to 30% too narrow, by our tests.", "With spin–orbit coupling a gap in r²SCAN is usually too narrow, so it needn't be nearer the real one than the gap without."], "caution": "Some of these results are doubtful; see the notes after them.", "structure": {"cell": {"a": 8.756, "b": 5.48, "c": 8.774, "beta": 90.91}, "sites": [["Tl", "2a", 0.0022, 0, 0.1888], ["Tl", "2a", 0.4953, 0.5201, 0.6809], ["Zn", "2a", 0.1731, 0.0118, 0.5975], ["Zn", "2a", 0.3286, 0.4863, 0.0742], ["P", "2a", 0.1912, 0.5118, 0.4005], ["P", "2a", 0.3072, 0.9891, 0.9316], ["O", "2a", 0.0321, 0.492, 0.3234], ["O", "2a", 0.2012, 0.3554, 0.5464], ["O", "2a", 0.2191, 0.7803, 0.0105], ["O", "2a", 0.2199, 0.23, 0.9583], ["O", "2a", 0.2264, 0.7809, 0.44], ["O", "2a", 0.3128, 0.4193, 0.2887], ["O", "2a", 0.3206, 0.9357, 0.7601], ["O", "2a", 0.467, 0.0111, 0.0063]], "relaxed_in": "r²SCAN", "starting_structure": "a calculated one from the Materials Project"}, "values": {"electron_mass_mₑ": 0.75, "electron_masses_by_direction_mₑ": {"at 11° from a": 0.66, "along b": 0.76, "at 11° from the normal to the ab plane": 0.85}, "electron_density_of_states_mass_mₑ": 1.1, "effective_density_of_conduction_states_at_300_K_per_cm3": 3.1e+19, "conduction_bottom_at": "near k = (0.23, 0, −0.01)", "distance_to_the_next_conduction_band_eV": 0.14, "hole_mass_mₑ": 5.7, "hole_masses_by_direction_mₑ": {"along b": 2.6, "at 6° from c": 10, "at 6° from the normal to the bc plane": 20}, "hole_density_of_states_mass_mₑ": 11, "effective_density_of_valence_states_at_300_K_per_cm3": 9.1e+20, "valence_top_at": "near k = (0.37, 0.38, −0.46)", "distance_to_the_next_valence_band_eV": 0.0}, "ground_state": {"method": "r²SCAN", "program": "dft", "energy_above_hull_meV_per_atom": 0, "magnetic_order": "none"}, "notes_on_the_results": {"notes": ["A check of the slopes at some points suggests that the interpolation makes the holes about 8% too light."], "on_the_method": {"known_error": "We have no test on bands as narrow as its holes', whose masses depend strongly on the functional, and whose real carriers often hop as small polarons."}}, "run_times": {"this_property": ["r²SCAN single point with band energies, 6 runs (28 atoms, 24 k-points): from 21 s (bands at 46 k-points) to 1.8 min (bands at 282 k-points) on 16 vCPUs (AMD EPYC), summing to 6.6 min.", "r²SCAN single point with band energies (28 atoms, 24 k-points, bands at 2 k-points): 32 s on 4 vCPUs (AMD EPYC).", "BoltzTraP2, band interpolation and Boltzmann transport (28 atoms, 8 bands, 735 irreducible k-points): 21 s on 4 vCPUs (AMD EPYC).", "Together these used 1.8 vCPU-hours."]}}